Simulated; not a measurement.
{"formula": "GdHBrCl", "space_group": "P-3m1", "property": "effective masses", "method": {"name": "r²SCAN+rVV10 without spin–orbit coupling or phonons, as the bare bands' conductivity masses, averaged over each edge's carriers at 300 K", "program": "The DFT code and BoltzTraP2 26.3.1"}, "notes": ["A carrier's mass is the harmonic mean over directions.", "The distance to the next band is the least at one k-point, among the states within 0.1 eV of the edge.", "The masses are averaged over magnetic domains.", "Spin–orbit coupling on its heavy atoms can change the masses markedly.", "The moments are held in their order, which a real crystal may have lost at 300 K. Another order, even of nearly the same energy, can halve or double a heavy mass.", "Values are capped at 50 mₑ. A heavier mass is only rough, and the interpolation's noise can make it far too light.", "The magnetic cell is 4 times as large as the crystal's primitive cell. That folds the bands, so the next band can be the same one, brought from another wavevector.", "The remaining notes are on the crystal's structure and ground state.", "The gap of a halide in r²SCAN+rVV10 is typically 25 to 35% too narrow, by our tests.", "r²SCAN+rVV10 can choose the wrong magnetic order, or give one to a crystal that really has none."], "caution": "Some of these results are doubtful; see the notes after them.", "values": {"electron_mass_mₑ": "over 50", "electron_masses_by_direction_mₑ": {"in the ab plane": "over 50", "along c": "over 50"}, "electron_density_of_states_mass_mₑ": 39, "effective_density_of_conduction_states_at_300_K_per_cm3": 6.2e+21, "distance_to_the_next_conduction_band_of_its_spin_eV": 0.0, "hole_mass_mₑ": 2.0, "hole_masses_by_direction_mₑ": {"in the ab plane": 2.0, "along c": 2.0}, "hole_density_of_states_mass_mₑ": 2.3, "effective_density_of_valence_states_at_300_K_per_cm3": 9e+19, "distance_to_the_next_valence_band_of_its_spin_eV": 0.18}, "structure": {"cell": {"a": 3.824, "c": 13.444}, "sites": [["Gd", "2c", 0, 0, 0.2379], ["H", "2d", "1/3", "2/3", 0.2394], ["Br", "2d", "1/3", "2/3", 0.6178], ["Cl", "2d", "1/3", "2/3", 0.8911]], "relaxed_in": "r²SCAN+rVV10", "starting_structure": "a calculated one from the Open Quantum Materials Database"}, "ground_state": {"method": "r²SCAN+rVV10", "program": "dft", "energy_above_hull_meV_per_atom": 0, "magnetic_order": "antiferromagnetic"}, "notes_on_the_results": {"notes": ["Electrons: 130 mₑ in the ab plane and 3900 along c, with a harmonic mean of 190. Their density-of-states mass, with all bands and valleys, is 39.2 mₑ. Two bands of one spin meet at the edge, to within 5 meV.", "HSE06 puts a band edge in another valley, so the masses may differ from these.", "The conduction bottom is probably gadolinium's empty 4f level, as it chiefly was in 161 of the 162 similar crystals with such heavy electrons whose edges we analysed. The electrons' masses then depend strongly on where that level falls, and in one repeat a second code's was nearly three times as heavy."], "on_the_method": {"known_error": "We have no test on magnets or on bands as narrow as its electrons', whose masses depend strongly on the functional, and whose real carriers often hop as small polarons."}}, "run_times": {"this_property": ["r²SCAN+rVV10 single point with band energies, 9 runs (32 atoms, 72 k-points, spin-polarised): from 45 s (bands at 131 k-points) to 3.3 min (bands at 175 k-points) on 16 vCPUs, summing to 16 min.", "BoltzTraP2, band interpolation and Boltzmann transport (32 atoms, 60 bands, 424 irreducible k-points): 10 s on 4 vCPUs (AMD EPYC).", "Together these used 4.4 vCPU-hours."]}}